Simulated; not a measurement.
{"formula": "Ti5FeNi4", "space_group": "P4/mmm", "property": "pair of antisites", "of": {"defect": "two of Fe, Ni and Ti on each other's sites", "charge": 0}, "method": {"name": "r²SCAN supercell, relaxed in a fixed cell", "program": "dft", "known_error": "It wasn't checked against measurement; in our tests larger cells changed it by up to 0.52 eV, and may change it by more where the two atoms aren't neighbours or leave their sites."}, "notes": ["An element's sites are numbered in the order in which the structure lists them.", "The remaining notes are on the crystal's structure and ground state.", "r²SCAN puts the magnetic metals Cr, Fe and Co too low in energy beside many of their compounds, so one that has been made can seem unstable, most of all where that element is among its competing phases.", "r²SCAN can give a metal moments that are too large, or that the real one lacks, and can choose the wrong order."], "caution": "The crystal's structure or ground state is in some doubt; see the notes after the results.", "values": {"energy_to_exchange_two_nearby_atoms_eV": null}, "structure": {"cell": {"a": 2.926, "c": 15.609}, "sites": [["Ti", "1a", 0, 0, 0], ["Ti", "2g", 0, 0, 0.2023], ["Ti", "2g", 0, 0, 0.4048], ["Fe", "1d", 0.5, 0.5, 0.5], ["Ni", "2h", 0.5, 0.5, 0.0904], ["Ni", "2h", 0.5, 0.5, 0.3123]], "relaxed_in": "r²SCAN", "starting_structure": "a calculated one from the Alexandria database"}, "ground_state": {"method": "r²SCAN", "program": "dft", "energy_above_hull_meV_per_atom": 49, "magnetic_order": "antiferromagnetic", "kind_of_order_is_decided_in_this_method": false}, "notes_on_the_results": {"notes": ["Its energy isn't settled. Of the 96 atoms over 5.0 Å away, it moves 2 by more than the 0.5 Å that is allowed. The largest such move is Ni's 0.52 Å, so the supercell may be too small for it, or the crystal unstable. The crystal itself has a lower form, into which the defect lets it relax. With both atoms back on their own sites, the supercell of 160 atoms relaxes to 6 meV per atom under the crystal, or 0.89 eV in all. There Ni has moved furthest, by 0.53 Å, and to within 0.1 Å the space group is Cmcm. In a metal, so small a gain may come from the sampling of k-points. It changes the moments of atoms over 5.0 Å away by up to 0.5 μB, so the supercell has left the crystal's magnetic state. In a supercell of 160 atoms that repeats every 8.3 Å, the calculation gave 0.22 eV for the exchange of Fe–Ni1 (7.03 Å). The swap is set against the supercell relaxed without it, which lies 0.89 eV under the undistorted crystal. The cell's net moment changed by 2.37 μB. A lone swap's energy in this crystal may be very different, so nothing here counts as a value. A learned potential (PET-OMat) finds the crystal itself ready to distort, as DFT does, so DFT started from the undistorted crystal. Other minima weren't looked for, and one may be lower.", "The remaining notes are on the crystal's structure and ground state.", "The magnetic order is undecided, since the lowest states are too close to rank with confidence."]}, "run_times": {"this_property": ["Choice of a supercell: 1 s on 16 vCPUs (AMD EPYC).", "The learned potential PET-OMat, relaxations of a supercell with an antisite pair (160 atoms, 11 defect positions): 79 s on 16 vCPUs (Intel Xeon).", "r²SCAN relaxation in a fixed cell, 11 runs (160 atoms, 16 k-points, spin-polarised): from 28 min (5 steps) to 2.2 h (20 steps) on 32 vCPUs (Intel Xeon), summing to 16 h.", "r²SCAN relaxation in a fixed cell, 2 runs (160 atoms, 16 k-points, spin-polarised): 43 min (10 steps) and 82 min (12 steps) on 16 vCPUs.", "r²SCAN single point, 30 runs (spin-polarised): from 2.0 min (20 atoms, 512 k-points) to 51 min (160 atoms, 16 k-points) on 16 vCPUs, summing to 15 h.", "r²SCAN single point (20 atoms, 128 k-points, spin-polarised): 72 s on 4 vCPUs (Intel Xeon).", "r²SCAN single point, 2 runs (160 atoms, 64 k-points, spin-polarised): 42 to 49 min each on 32 vCPUs.", "Together these used 850 vCPU-hours.", "Its runs, timed or not, include those on the perfect crystal."]}}